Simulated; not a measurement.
{"formula": "CsNaAsH", "space_group": "P3m1", "property": "relaxed structure and formation energy", "method": {"name": "r²SCAN+rVV10", "program": "dft"}, "notes": ["A learned potential took the relaxation's first steps, and DFT finished it. No distortion of lower symmetry was looked for, except any that an order of spins or orbitals brings, so the crystal may be unstable against one.", "The hull is built from a list of measured and predicted phases of these elements, in the same method. Most of those were relaxed by a learned potential and then loosely by DFT, which in a few left the potential's cell as it was.", "The formation energy leaves out zero-point energy, which matters with so much hydrogen.", "The formation energy is relative to bcc Cs, bcc Na, grey As and H₂ molecules.", "Our list of phases has no other structure of this formula, so none was compared.", "The gap in r²SCAN+rVV10 is typically 20 to 30% too narrow, by our tests."], "structure": {"cell": {"a": 5.201, "c": 4.843}, "sites": [["Cs", "1a", 0, 0, 0], ["Na", "1b", "1/3", "2/3", 0.4957], ["As", "1c", "2/3", "1/3", 0.4945], ["H", "1c", "2/3", "1/3", 0.8126]], "relaxed_in": "r²SCAN+rVV10", "before_relaxation": {"source": "a calculated one from the Alexandria database", "space_group": "P3m1", "cell": {"a": 5.265, "c": 4.975}, "sites": [["Cs", "1a", 0, 0, 0], ["Na", "1b", "1/3", "2/3", 0.4957], ["As", "1c", "2/3", "1/3", 0.4905], ["H", "1c", "2/3", "1/3", 0.8049]]}}, "values": {"formation_energy_eV_per_atom": -0.472, "energy_above_hull_meV_per_atom": 0, "cohesive_energy_eV_per_atom": 2.3, "band_gap_eV": 1.29, "gap_is_direct": false, "least_direct_gap_eV": 1.45, "density_g_per_cm3": 3.39, "volume_Å3_per_atom": 28.37, "magnetic_order": "none", "dimensions_of_bonding": 3, "is_polar": true, "nearest_neighbours_Å": {"As–H": 1.54, "Na–As": 3.0, "Cs–H": 3.14}, "neighbours": {"Cs": "3 H at 3.14 Å, 6 As (3 at 3.84 and 3 at 3.87 Å) and 6 Na (3 at 3.84 and 3 at 3.87 Å)", "Na": "3 As at 3.00 Å [NaAs₃ trigonal plane]", "As": "1 H at 1.54 Å, 3 Na at 3.00 Å and 6 Cs (3 at 3.84 and 3 at 3.87 Å)", "H": "1 As at 1.54 Å and 3 Cs at 3.14 Å"}, "lowest_mixture_of_other_formulas": [{"formula": "Cs2AsH", "space_group": "Cmcm", "share_of_atoms": 0.5, "formation_energy_eV_per_atom": -0.499, "structure_is_by_analogy": true}, {"formula": "Na2AsH", "space_group": "Cmcm", "share_of_atoms": 0.5, "formation_energy_eV_per_atom": -0.435, "structure_is_from": "Alexandria"}], "energy_above_that_mixture_meV_per_atom": -5}, "notes_on_the_results": {"notes": ["The relaxed crystal is itself among the listed phases, one from Alexandria.", "No moments survive from a start with parallel spins.", "The band gap is indirect, from A to Γ. The least direct gap lies at Γ."], "on_the_method": {"known_error": "On compounds with a large volume per atom in our tests, it missed measured formation enthalpies by 0.06 eV per atom and volumes by 1.7% on average. Its competing phases and elements may have used any of our builds. Put on one zero, their energies agreed within 0.13 meV per atom in nine of ten, but about one magnetic run in fifty ended in another state."}}, "run_times": {"relaxation_and_ground_state": ["The learned potential PET-MAD, first guess at the structure, which DFT may not use (4 atoms): 9 s on 4 vCPUs (AMD EPYC).", "r²SCAN+rVV10 single point, 2 runs (4 atoms): 7 s (5×5×5 k-mesh, spin-polarised) and 11 s (384 k-points) on 4 vCPUs (Intel Xeon).", "r²SCAN+rVV10 relaxation (4 atoms, 5×5×5 k-mesh, 5 steps): 11 s on 4 vCPUs (Intel Xeon).", "r²SCAN+rVV10 single point with band energies, 2 runs (4 atoms, 5×5×5 k-mesh): 9 s (bands at 17 k-points) and 13 s (bands at 93 k-points) on 4 vCPUs (Intel Xeon).", "Together these used 4.0 vCPU-minutes."]}}